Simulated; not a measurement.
{"formula": "Cu2BeSiTe4", "space_group": "I-42m", "property": "infrared spectrum", "method": {"name": "r²SCAN+rVV10, from the harmonic vibrations at Γ and the Born charges, with the response to a field in r²SCAN", "program": "dft", "known_error": "In our tests of r²SCAN on 200 measured infrared and Raman lines of 41 crystals, half of the frequencies were within 1.6% and nine in ten within 7%, soft ones worst, but no intensity was compared with a measurement."}, "notes": ["By symmetry, the optical modes are 2A1 + 2B1, seen in Raman spectra alone; 4B2 + 6E, seen in both Raman and infrared spectra; and A2, seen in neither.", "Only a few kinds of bond are examined in naming a mode's motion, so it may also stretch others.", "The lines are at their harmonic, transverse frequencies. Stability away from Γ wasn't calculated. Intensities are areas, averaged over directions and for a mole of the formula as it's written. A relative one has the largest as 100, and is null where symmetry forbids the line. Brackets give the direction of the field that is absorbed. Only the main shares of the kinetic energy are given.", "The remaining notes are on the crystal's structure and ground state.", "The ground state's two gaps alone don't show whether spin–orbit coupling has inverted the bands.", "r²SCAN+rVV10 puts Cu's and Ag's filled d levels too high, so such a compound's gap is typically 0.6 to 1.1 eV too narrow, and can close.", "With spin–orbit coupling a gap in r²SCAN+rVV10 is usually too narrow, unless the bands are inverted, so it needn't be nearer the real one than the gap without."], "caution": "Some of these results are doubtful; see the notes after them.", "structure": {"cell": {"a": 5.786, "c": 11.838}, "sites": [["Cu", "4d", 0, 0.5, 0.25], ["Be", "2a", 0, 0, 0], ["Si", "2b", 0, 0, 0.5], ["Te", "8i", 0.244, 0.244, 0.1245]], "relaxed_in": "r²SCAN+rVV10", "starting_structure": "a calculated one, made by putting other elements into a structure from the Materials Project or the Crystallography Open Database and relaxing it with the learned potential PET-OMat"}, "values": {"infrared_active_lines": 10, "strongest_line_cm-1": 319, "its_intensity_km_per_mol": 795, "total_intensity_km_per_mol": 1670, "highest_polar_longitudinal_frequency_cm-1": 475, "lines": [{"frequency_cm-1": 67, "symmetry": "E (⊥ c)", "relative_intensity": 0, "raman_active": true, "kinetic_energy": "Te 72%, Cu 21%"}, {"frequency_cm-1": 78, "symmetry": "B1", "relative_intensity": null, "raman_active": true, "kinetic_energy": "Cu 54%, Te 46%"}, {"frequency_cm-1": 92, "symmetry": "E (⊥ c)", "relative_intensity": 0, "raman_active": true, "kinetic_energy": "Te 66%, Cu 31%"}, {"frequency_cm-1": 109, "symmetry": "B2 (∥ c)", "relative_intensity": 0, "raman_active": true, "kinetic_energy": "Te 90%"}, {"frequency_cm-1": 135, "symmetry": "A1", "relative_intensity": null, "raman_active": true, "kinetic_energy": "Te 100%"}, {"frequency_cm-1": 148, "symmetry": "A2", "relative_intensity": null, "raman_active": false, "kinetic_energy": "Te 100%"}, {"frequency_cm-1": 156, "symmetry": "A1", "relative_intensity": null, "raman_active": true, "kinetic_energy": "Te 100%"}, {"frequency_cm-1": 169, "symmetry": "B2 (∥ c)", "relative_intensity": 2, "raman_active": true, "kinetic_energy": "Cu 81%, Te 19%", "motion": "stretches Cu–Te"}, {"frequency_cm-1": 172, "symmetry": "E (⊥ c)", "relative_intensity": 0, "raman_active": true, "kinetic_energy": "Cu 68%, Te 31%", "motion": "stretches Cu–Te"}, {"frequency_cm-1": 187, "symmetry": "E (⊥ c)", "relative_intensity": 2, "raman_active": true, "kinetic_energy": "Cu 60%, Te 40%", "motion": "stretches Cu–Te"}, {"frequency_cm-1": 202, "symmetry": "B1", "relative_intensity": null, "raman_active": true, "kinetic_energy": "Te 54%, Cu 46%", "motion": "stretches Cu–Te"}, {"frequency_cm-1": 317, "symmetry": "B2 (∥ c)", "relative_intensity": 7, "raman_active": true, "kinetic_energy": "Si 76%"}, {"frequency_cm-1": 319, "symmetry": "E (⊥ c)", "relative_intensity": 100, "raman_active": true, "kinetic_energy": "Si 82%"}, {"frequency_cm-1": 392, "symmetry": "E (⊥ c)", "relative_intensity": 62, "raman_active": true, "kinetic_energy": "Be 91%", "motion": "stretches Be–Te"}, {"frequency_cm-1": 468, "symmetry": "B2 (∥ c)", "relative_intensity": 36, "raman_active": true, "kinetic_energy": "Be 83%", "motion": "stretches Be–Te"}]}, "ground_state": {"method": "r²SCAN+rVV10", "program": "dft", "energy_above_hull_meV_per_atom": 33, "magnetic_order": "none"}, "notes_on_the_results": {"notes": ["The Born charges, as means over directions and each element's atoms, are 0.62 for Cu, 1.64 for Be, 2.27 for Si and −1.29 for Te. A line's dipole needn't follow from the mean Born charges, since their principal values run from 1.20 to 1.87 for Be and from −2.11 to −0.65 for Te.", "Spin–orbit coupling more than halves the gap in r²SCAN+rVV10, so these values, which leave it out, may be far off."]}, "run_times": {"this_property": ["r²SCAN+rVV10 finite-difference Γ-point phonons with their ground state (8 atoms, 200 k-points): 5.7 min on 4 vCPUs (Intel Xeon Platinum 8488C).", "r²SCAN DFPT permittivity and Born charges with their ground state (8 atoms, 200 k-points, further k-points of its own for the field's response): 3.0 min on 4 vCPUs (Intel Xeon 6975P-C).", "Together these used 35 vCPU-minutes."]}}